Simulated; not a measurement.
{"property": "binding energies and charge levels of a defect pair", "host": "bixbyite In₂O₃", "formula": "In2O3", "space_group": "Ia-3", "defect": "Sn on a site of In next to a vacancy of O", "symbol": "Sn_In–v_O", "method": "The defects' values and the gaps are calculated by DFT, and not measured. The main ones are the hybrid HSE06's, with PBE0's and r²SCAN's beside them where those were obtained. The program is the DFT code, a plane-wave PAW code, at 420 eV, with one mean-value k-point in each supercell. In every functional the cell is held at r²SCAN's lattice, and the host's sites and the distances between them are r²SCAN's. At each charge r²SCAN relaxed many starts in the small cell (sites, bonds made or broken, spins and random moves), and the best of those in the main cell. HSE06 then relaxed the best few at the charges that might be stable, with further starts where a carrier might settle on one atom. PBE0, whose gap is wider, relaxed HSE06's lowest states again. Charged cells have Kumagai and Oba's correction (Phys. Rev. B 89, 195205), by our own code, with the static permittivity. Band edges are the perfect crystal's in the same functional, a hybrid's from a coarse mesh plus r²SCAN's change to a fine one, and they aren't shifted to the measured gap. As a check of the size, r²SCAN's lowest structures were relaxed again in the large cell. There is no spin–orbit coupling, dispersion term or vibrational energy. Each run's spin is collinear and fixed. Open shells with no net spin were tried only on dangling bonds in a covalent crystal, or where some moments had turned over by themselves. Holes on separate anions were mostly tried only with parallel spins, so their net spin is undecided.", "known_error": "Against 60 measured levels of pairs, most of them in Si and none a deep one in an oxide, this method's HSE06 missed by 0.09 eV on average and by at most 0.42, so close levels or spins may be in the wrong order, and 14 of the 60 came out metastable or at or beyond a band's edge. Against 18 measured binding energies HSE06 missed by 0.21 eV on average and by at most 0.74, nearly always binding too strongly. Other functionals' values weren't checked against measurements. Levels in wide-gap oxides and nitrides are probably less sure, since they move with the share of exact exchange. The large cell moved about 95% of r²SCAN's levels and bindings by 0.09 eV or less, though it tends to move a layered host's further. Searching 61 defects again, with three times the random moves, found a lower state in HSE06 for 5 of them, by 0.2 to 0.5 eV, and at 7 of 183 stable charges.", "definitions": "The two parts are nearest neighbours of their kinds of site, and an interstitial lies beside its partner or on an atom beside it. A binding energy is the separate parts' energy less the pair's, so it's positive where they attract. At a fixed charge the parts share it in the cheapest way that their counted states allow, which may leave a hole (h⁺) or an electron (e⁻) to the crystal. At a given Fermi level each has its own stable charge, and electrons come and go at that level. A neutral defect is the lowest of its neutral state and its charged ones with their carriers given to the crystal, at the band's edge or self-trapped. Each charge has the lowest sites, shape and spin that were found for it, so a level may join states on unlike sites. Levels are thermodynamic. Stable charges, structures and unlabelled values are HSE06's. A level at or just beyond an edge is of a localised state, and may lie inside the real gap, above all where HSE06's is too narrow. Another functional's values are for the same charges, from its own valence band, and may lie outside its own gap. They're left out where no such state was obtained in it, or its lowest isn't counted. A state isn't counted if a carrier has over 30% of its weight spread on the far half of the atoms, so shallow, hydrogen-like levels are missing, and such a donor or acceptor shows as charged across the gap. Nor is one in which the host breaks down at an extreme charge, by joining its anions with more holes than the parts bring or by further atoms leaving their sites, though most that have a milder charge's shape do count, as do most pairs with v_O at +2. Such states weren't searched in full. A state's energy is its cell's less the perfect cell's, with its electrons exchanged at the valence band's top and no reservoir for its atoms. Its nearest atoms are in Å from its middle. An atom's moment is the spin in its share of the cell, which can be a neighbour's dangling bond's. A small v is a vacancy.", "band_gap_eV": {"HSE06": 2.6, "PBE0": 3.3, "r2SCAN": 1.66}, "binding_energies": {"at_fixed_charge": [{"reaction": "Sn_In(+1) + v_O(+2) → Sn_In–v_O(+3)", "binding_eV": {"HSE06": -0.94, "PBE0": -0.94, "r2SCAN": -0.96, "r2SCAN_in_the_large_cell": -0.97}}, {"reaction": "Sn_In(+1) + v_O(+1) + e⁻ → Sn_In–v_O(+1)", "binding_eV": {"HSE06": -0.05}}], "by_fermi_level_in_HSE06": [{"fermi_level": "the host's own trapped hole's", "reaction": "Sn_In(+1) + v_O(+2) → Sn_In–v_O(+3)", "binding_eV": {"HSE06": -0.94}}, {"fermi_level": "mid-gap", "reaction": "Sn_In(+1) + v_O(+2) → Sn_In–v_O(+3)", "binding_eV": {"HSE06": -0.94}}, {"fermi_level": "the conduction band's bottom", "reaction": "Sn_In(+1) + v_O(+1) + e⁻ → Sn_In–v_O(+1)", "binding_eV": {"HSE06": -0.05}}], "between_neutral_defects_in_HSE06": {"binding_eV": {"HSE06": -0.05}, "with_their_carriers_in_the_crystal": ["Sn_In–v_O(+1)", "Sn_In(+1)", "v_O(+1)"]}, "further_apart_in_r2SCAN": {"charge": 3, "about": "Some pairings beyond nearest neighbours, on the nearest pair's kinds of site, each relaxed once at its spin, with no search. A negative energy means that it's bound more strongly.", "pairings": [{"sites_apart_Å": 3.83, "energy_above_the_nearest_pair_eV": {"r2SCAN": -0.18}}, {"sites_apart_Å": 4.03, "energy_above_the_nearest_pair_eV": {"r2SCAN": -0.33}}, {"sites_apart_Å": 4.28, "energy_above_the_nearest_pair_eV": {"r2SCAN": -0.35}}, {"sites_apart_Å": 4.3, "energy_above_the_nearest_pair_eV": {"r2SCAN": -0.36}}, {"sites_apart_Å": 4.31, "energy_above_the_nearest_pair_eV": {"r2SCAN": -0.24}}, {"sites_apart_Å": 4.34, "energy_above_the_nearest_pair_eV": {"r2SCAN": -0.26}}, {"sites_apart_Å": 4.78, "energy_above_the_nearest_pair_eV": {"r2SCAN": -0.27}}, {"sites_apart_Å": 4.98, "energy_above_the_nearest_pair_eV": {"r2SCAN": -0.25}}]}}, "stable_charges_in_HSE06": [3, 1], "charge_transition_levels": [{"transition": "(+3/+1)", "above_valence_band_eV": {"HSE06": 2.12, "PBE0": 2.51, "r2SCAN": 1.31, "r2SCAN_in_the_large_cell": 1.31}, "below_conduction_band_in_HSE06_eV": 0.48}], "levels_of_metastable_charges_between": [{"transition": "(+3/+2)", "above_valence_band_eV": {"HSE06": 2.19, "r2SCAN": 1.35}, "below_conduction_band_in_HSE06_eV": 0.41}, {"transition": "(+2/+1)", "above_valence_band_eV": {"HSE06": 2.05, "r2SCAN": 1.28}, "below_conduction_band_in_HSE06_eV": 0.56}], "parts_alone": {"Sn_In": {"stable_charges_in_HSE06": [1], "charge_transition_levels": []}, "v_O": {"stable_charges_in_HSE06": [2, 1], "charge_transition_levels": [{"transition": "(+2/+1)", "above_valence_band_eV": {"HSE06": 2.52, "PBE0": 2.93, "r2SCAN": 1.69}, "below_conduction_band_in_HSE06_eV": 0.08}], "levels_at_or_just_beyond_an_edge_in_HSE06": [{"transition": "(+1/0)", "above_valence_band_eV": {"HSE06": 2.7, "PBE0": 3.09, "r2SCAN": 1.88}, "below_conduction_band_in_HSE06_eV": -0.09, "below_conduction_band_in_PBE0_eV": 0.21}]}}, "states": [{"method": "HSE06", "charge": 3, "stable_for_fermi_levels_eV": [0.0, 2.12], "net_spin_μB": 0, "structure": "One Sn lies on a 6-fold site of In, with 5 O at 1.97 to 2.09 Å. A 4-fold site of O is empty, 2.40 Å from the Sn.", "energy_eV": {"HSE06": 134.988}, "of_which_Kumagai_Oba_correction_eV": 1.169, "nearest_atoms": ["Sn 0.66 -0.78 0.63", "O 2.12 -1.61 1.65", "O 1.84 0.35 -0.55", "O -0.16 0.69 1.75", "O -0.18 -1.78 -0.93", "O -0.59 -2.04 1.74", "In -1.71 2.00 1.05", "In -1.69 -0.78 -2.11", "In 1.09 1.65 -2.14", "O -0.26 0.34 -3.21", "O -2.47 2.86 -0.65"], "next_state_found": {"method": "HSE06", "higher_by_eV": {"HSE06": 0.07}, "net_spin_μB": 0, "structure": "One Sn lies on a 6-fold site of In, with 5 O at 1.96 to 2.07 Å. A 4-fold site of O is empty, 2.37 Å from the Sn."}}, {"method": "HSE06", "charge": 2, "stable_for_fermi_levels_eV": null, "net_spin_μB": 1, "structure": "One Sn lies on a 6-fold site of In, with 5 O at 1.99 to 2.11 Å. A 4-fold site of O is empty, 2.35 Å from the Sn. Its largest moments, in μB, are 0.11 on In.", "energy_eV": {"HSE06": 137.181}, "of_which_Kumagai_Oba_correction_eV": 0.534}, {"method": "HSE06", "charge": 1, "stable_for_fermi_levels_eV": [2.12, 2.6], "net_spin_μB": 0, "structure": "One Sn lies on a 6-fold site of In, with 5 O at 2.14 to 2.24 Å. A 4-fold site of O is empty, 1.99 Å from the Sn.", "energy_eV": {"HSE06": 139.226}, "of_which_Kumagai_Oba_correction_eV": 0.126, "nearest_atoms": ["Sn -0.46 0.53 -0.71", "O -1.48 1.72 0.74", "O -1.82 1.68 -1.95", "O 0.82 2.09 -1.56", "O -1.81 -0.99 -1.59", "O 0.92 -0.63 -2.04", "In -0.56 -2.01 2.09", "In 1.73 -2.01 -0.57", "In 2.13 0.32 2.13", "O 3.09 -0.93 0.64", "O 0.84 -0.96 3.33", "O 0.90 -3.19 1.05"], "next_state_found": {"method": "HSE06", "higher_by_eV": {"HSE06": 0.07}, "net_spin_μB": 0, "structure": "One Sn lies on a 6-fold site of In, with 5 O at 2.13 to 2.19 Å. A 4-fold site of O is empty, 2.04 Å from the Sn."}}], "search": {"charges_tried": [-1, 0, 1, 2, 3], "r2SCAN_relaxations_in_the_small_cell": 241, "r2SCAN_relaxations_in_the_main_cell": 17, "HSE06_relaxations": 8}, "host_crystal": {"lattice": "relaxed in r²SCAN", "primitive_cell_Å": ["5.0785 5.0785 5.0785", "5.0785 -5.0785 -5.0785", "-5.0785 5.0785 -5.0785"], "atoms_Å": ["In 0.0000 0.0000 0.0000", "In 0.0000 5.0785 0.0000", "In 0.0000 0.0000 -5.0785", "In 5.0785 0.0000 0.0000", "In -2.1945 5.0785 -2.5393", "In 7.2731 0.0000 -2.5393", "In 2.1945 0.0000 -2.5393", "In 2.8840 5.0785 -2.5393", "In 2.5393 2.8840 0.0000", "In 2.5393 2.1945 -5.0785", "In 7.6178 2.1945 0.0000", "In -2.5393 2.8840 -5.0785", "In 0.0000 2.5393 -7.2731", "In 5.0785 2.5393 2.1945", "In 5.0785 2.5393 -2.8840", "In 0.0000 2.5393 -2.1945", "O 0.9685 1.4232 -3.7361", "O 4.1100 3.6553 -1.3424", "O -0.9685 3.6553 -3.7361", "O 6.0471 1.4232 -1.3424", "O 0.9685 8.7339 -1.3424", "O 4.1100 -3.6553 -3.7361", "O -0.9685 6.5017 -1.3424", "O 6.0471 -1.4232 -3.7361", "O 1.3424 6.0471 -3.6553", "O 3.7361 -0.9685 -1.4232", "O 1.3424 4.1100 -1.4232", "O 3.7361 0.9685 -3.6553", "O 3.7361 6.0471 3.6553", "O 1.3424 -0.9685 -8.7339", "O 3.7361 4.1100 1.4232", "O 1.3424 0.9685 -6.5017", "O 1.4232 6.4210 0.9685", "O 3.6553 -1.3424 -6.0471", "O 3.6553 6.4210 -0.9685", "O 1.4232 -1.3424 -4.1100", "O 3.6553 3.7361 -4.1100", "O 1.4232 1.3424 -0.9685", "O 1.4232 3.7361 -6.0471", "O 3.6553 1.3424 0.9685"], "static_permittivity_in_r2SCAN_xx_yy_zz": [10.5, 10.5, 10.5], "supercells": {"small": {"atoms": 80, "nearest_image_Å": 10.2}, "main": {"atoms": 160, "nearest_image_Å": 14.4, "matrix": [[-1, 1, 0], [-1, -1, -2], [-1, -2, -1]], "k_point": [-0.02, 0.52, -0.25]}, "large": {"atoms": 320, "nearest_image_Å": 17.6}}}, "notes_on_the_results": {"notes_with_values_in_HSE06_unless_they_name_another_method": ["In HSE06 the host traps a hole by itself, 0.11 eV from the band's edge, so a further one that a defect holds no more than 0.05 eV deeper isn't counted."]}, "run_times": ["search of many r²SCAN relaxations, four at a time, in the small cell, 10 runs (79 to 80 atoms): 448 to 1,478 s each on 16 vCPUs (AMD EPYC).", "r²SCAN relaxation, in the main cell, 26 runs: 64 to 224 s each on 8 vCPUs (AMD EPYC).", "HSE06 band edges, in the primitive cell (40 atoms): 15 s on 32 vCPUs (AMD EPYC).", "r²SCAN band edges, in the primitive cell, 2 runs (40 atoms): 7 to 12 s each on 32 vCPUs (AMD EPYC).", "HSE06 relaxation, in the main cell, 9 runs: 6 to 12 s each on one H100.", "r²SCAN relaxation, in the large cell: 54 s on 32 vCPUs (AMD EPYC).", "r²SCAN relaxation, in the large cell, 2 runs: 7 s each on one H100.", "PBE0 relaxation, in the main cell, 3 runs: 6 to 8 s each on one H100.", "PBE0 band edges, in the primitive cell (40 atoms): 12 s on 32 vCPUs (AMD EPYC)."]}